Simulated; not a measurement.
{"formula": "Ta3N5", "space_group": "Cmcm", "property": "the electronic and static permittivities, Born charges and optical vibrations at Γ", "method": {"name": "the dielectric response, starting from the crystal as relaxed in HSE06", "program": "our DFT code", "run_in": "HSE06", "as_run": ["Our DFT code calculated the response to a field and the vibrations at Γ by perturbation theory in HSE06, for the relaxed crystal. The force constants come from a coarser k-mesh than usual, and are corrected by the change that r²SCAN shows between the two."], "by_quantity": ["birefringence: HSE06, of the electrons alone, at long wavelengths; in size", "refractive index: HSE06, of the electrons alone, at long wavelengths"], "in_general": "Perturbation theory gives the electronic permittivity and, except in most magnets, the Born charges. Where it can't take the ground state's functional, another stands in. Harmonic vibrations give the ions' part. Against measurements, r²SCAN's electronic permittivity was typically 5% off (HSE06's 2%), at worst 31% high or 66% low, and the top frequency 3%. Across 120 crystals, r²SCAN's static permittivity was typically 4% off below 20, and 21% above. Our DFT code gives the electrons' response and force constants. A repeat uses VASP. Our own scripts take slopes where runs give only forces or Berry phases, impose symmetry and sum rules, find the modes, and apply Gonze and Lee's formulas.", "caveats": ["Those differ slightly, which adds to the error of any difference between the runs, and can by itself fail a check."]}, "notes": ["Our DFT code calculated the response to a field and the vibrations at Γ by perturbation theory in HSE06, for the relaxed crystal. The force constants come from a coarser k-mesh than usual, and are corrected by the change that r²SCAN shows between the two."], "structure": {"cell": {"a": 3.868, "b": 10.244, "c": 10.275}, "sites": [["Ta", "4c", 0, 0.1965, 0.25], ["Ta", "8f", 0, 0.1336, 0.5598], ["N", "4c", 0, 0.7631, 0.25], ["N", "8f", 0, 0.0469, 0.1185], ["N", "8f", 0, 0.3072, 0.0742]], "relaxed_in": "HSE06", "starting_structure": "a measured one from the Crystallography Open Database"}, "values": {"electronic_permittivity": 8.39, "static_permittivity": 39.0, "refractive_index": 2.897, "birefringence": 0.087, "lowest_optical_vibration_at_Γ_in_cm⁻¹": 89, "highest_vibration_at_Γ_without_the_longitudinal_shift_in_cm⁻¹": 911, "highest_vibration_at_Γ_with_the_longitudinal_shift_in_cm⁻¹": 979}, "notes_on_the_results": {"notes": ["Electronic permittivity ε∞, with the ions held: 8.40 along a, 8.65 along b and 8.14 along c, with a mean of 8.39. Well below the gap and above the vibrations, the mean gives a refractive index of 2.897, and the birefringence is 0.087.", "Born charges in e, as means over directions: Ta1 +7.33 (principal values +6.49, +6.92 and +8.57), Ta2 +6.73 (principal values +5.50, +6.86 and +7.81), N1 −4.26 (principal values −6.11, −4.07 and −2.62), N2 −4.01 (principal values −6.76, −4.18 and −1.08), N3 −4.25 (principal values −6.19, −3.56 and −3.01).", "Static permittivity, with the ions free and the cell held: 30.1 along a, 35.4 along b and 51.6 along c, with a mean of 39.0. Of the 30.6 that the ions add to the mean, 6.18 comes from the vibration at 329 cm⁻¹ (kinetic energy 91% N), 6.11 from that at 469 cm⁻¹ (94% N) and 5.89 from that at 284 cm⁻¹ (86% N and 14% Ta). The lowest vibration that adds 0.1 or more is at 91 cm⁻¹ (93% Ta), and adds 2.94. The polar vibrations' mean frequency, weighted by what each adds and taken over inverse squares, is 220 cm⁻¹.", "Optical vibrations at Γ, without the longitudinal shift, run from 89 to 911 cm⁻¹, and number 45. The lowest one's kinetic energy is 93% Ta, and the highest one's 100% N. With the field that a long polar wave brings, the highest frequency in any direction is 979 cm⁻¹."]}, "run_times": {"this_calculation": ["Our DFT code, HSE06 DFPT Γ-point phonons with their ground state (16 atoms, 24 k-points): 3.9 min on 16 vCPUs (AMD EPYC).", "Our DFT code, r²SCAN DFPT Γ-point phonons with their ground state, 2 runs (16 atoms): 10 s (24 k-points) and 23 s (80 k-points) on 16 vCPUs (AMD EPYC).", "Our DFT code, HSE06 single point (16 atoms, 24 k-points): 13 s on 16 vCPUs (AMD EPYC).", "Our DFT code, HSE06 DFPT permittivity and Born charges with their ground state (16 atoms, 24 k-points): 6.6 min on 16 vCPUs (AMD EPYC).", "Our DFT code, HSE06 DFPT permittivity and Born charges with their ground state (16 atoms, 96 k-points): 15 min on 32 vCPUs (AMD EPYC).", "Our DFT code, r²SCAN DFPT permittivity and Born charges with their ground state (16 atoms, 24 k-points): 29 s on 16 vCPUs (AMD EPYC).", "Our DFT code, r²SCAN DFPT permittivity and Born charges with their ground state (16 atoms, 80 k-points, further k-points of its own for the field's response): 18 s on 16 vCPUs (AMD EPYC).", "Together these used 11 vCPU-hours."]}}